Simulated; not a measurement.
{"formula": "La3AgSiSe7", "space_group": "P6_3", "property": "point defect", "of": {"defect": "P on Si's site"}, "method": {"name": "HSE06 supercell at one k-point, with the atoms held where r²SCAN left them after a search in PBEsol, and corrected for its size", "program": "VASP 6.6.1, with our DFT code for the band gap and the permittivities, and pydefect 0.10.1 for the correction"}, "notes": ["Charges from +1 to −1 were calculated, in a supercell of 48 atoms whose images lie 10.9 Å apart. There, at one mean-value k-point, away from Γ, VASP relaxed eleven defect structures with PBEsol, and then, with r²SCAN, the best at each charge that the defect held. A relaxation stops, often at its first step in the second functional, once it is predicted to gain under 4 meV more in the first or 8 meV in the second, and that gain is counted. One that runs out of steps may have up to 50 meV left. The size correction (after Kumagai and Oba) uses a static permittivity of 15.5 to 16.1 by axis.", "Only the nearest neighbours are listed, so longer bonds may be left out.", "The remaining notes are on the crystal's structure and ground state.", "r²SCAN puts Cu's and Ag's filled d levels too high, so such a compound's gap is typically 0.6 to 1.1 eV too narrow, and can close."], "caution": "Some of these results are doubtful; see the notes after them.", "structure": {"cell": {"a": 10.9, "c": 6.103}, "sites": [["Ag", "2a", 0, 0, 0], ["La", "6c", 0.1247, 0.3578, 0.4606], ["Si", "2b", "1/3", "2/3", 0.8696], ["Se", "2b", "1/3", "2/3", 0.2381], ["Se", "6c", 0.0916, 0.266, 0.9745], ["Se", "6c", 0.1125, 0.5884, 0.7249]], "relaxed_in": "r²SCAN", "starting_structure": "a measured one from the Crystallography Open Database"}, "values": {"host_band_gap_eV": 2.36, "stable_charges": null, "transition_levels": [{"charges": "+1/-1", "above_valence_band_eV": null, "below_conduction_band_eV": null}]}, "ground_state": {"method": "r²SCAN", "program": "our DFT code", "energy_above_hull_meV_per_atom": 0, "magnetic_order": "none"}, "notes_on_the_results": {"notes": ["VASP then ran HSE06 on two of the defect's structures and on the perfect cell, with the atoms held. Those are the states that were stable in r²SCAN or might become so, and the hybrid hasn't tested any other charge. The valence-band top is the perfect cell's highest level, moved by r²SCAN's step from its k-point to the true top, and the gap of 2.4 eV is HSE06's by our DFT code.", "As the Fermi level rises through the gap, the defect's charge seems to go from +1 to −1. (+1/−1) isn't settled: at a charge of 0, the search for a trapped electron found only one that has at most a quarter of its orbital on any one atom, and whose depth this method can't give. Such a carrier can still be a small polaron that one atom shares with its neighbours. By r²SCAN or r²SCAN+rVV10, with the self-interaction taken out, most that we examined had over two thirds of their orbital on seven atoms. Whatever that state's energy, the charges +1 and −1 cross 1.85 eV above the valence-band top and 0.51 eV below the conduction-band bottom, so the donor level is at least that deep. The charge of −1 may not be stable at all, since the state at a charge of 0 may lie lower.", "Counting from the valence-band top, the study from r²SCAN's energies, in the same gap, has (+1/−1) unsettled at 1.71 eV. Not all of that study's levels are settled.", "At a charge of +1, it has 4 Se at 2.20 to 2.25 Å, where Si had 4 Se at 2.25 to 2.29 Å. At a charge of −1, it has 4 Se at 2.40 to 2.56 Å, where Si had 4 Se at 2.25 to 2.29 Å.", "Much of the conduction-band bottom lies on La, whose 4f levels r²SCAN misplaces, so the defect's levels are less sure than usual.", "The remaining notes are on the crystal's structure and ground state.", "Its volume ends 8% larger than in the measured structure from which it began, which is beyond the usual error."], "on_the_method": {"known_error": "Twenty donors' levels were 0.13 eV from measured ones on average, but the eight deeper than 0.1 eV were 0.3 off and the worst 1.2."}}, "run_times": {"this_property": ["Our DFT code, r²SCAN single point (24 atoms, 36 k-points): 45 s on 4 vCPUs (Intel Xeon).", "Our DFT code, HSE06 single point with band energies (24 atoms, 36 k-points, bands at 2 k-points): 6.8 min on 32 vCPUs (Intel Xeon).", "Our DFT code, r²SCAN single point with band energies (24 atoms, 45 k-points, bands at 4 k-points): 52 s on 4 vCPUs (Intel Xeon).", "Our DFT code, r²SCAN DFPT Γ-point phonons, permittivity and Born charges with their ground state (24 atoms, 45 k-points, further k-points of its own for the field's response): 3.1 min on 16 vCPUs (AMD EPYC).", "pydefect, finite-size charge corrections, 19 runs: 2 to 4 s each on 4 vCPUs (AMD EPYC), summing to 44 s.", "Its runs, timed or not, include those on the perfect crystal, and the semilocal search for the defect's structures."]}}